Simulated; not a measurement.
{"formula": "CeMn4Al8", "space_group": "I4/mmm", "property": "relaxed structure and formation energy", "method": {"name": "r²SCAN", "program": "dft", "known_error": "On magnetic metals in our tests, it missed measured formation enthalpies by 0.08 eV per atom and volumes by 2% on average."}, "notes": ["A learned potential took the relaxation's first steps, and DFT finished it. No distortion of lower symmetry was looked for, except any that an order of spins or orbitals brings, so the crystal may be unstable against one.", "The hull is built from a list of measured and predicted phases of these elements, in the same method. Most of those were relaxed by a learned potential and then loosely by DFT, which in a few left the potential's cell as it was.", "In our tests the cohesive energies of 22 transition metals missed by 0.4 eV per atom on average, and a compound carries its elements' errors in proportion.", "The states at the Fermi level are averaged over about 0.1 eV.", "A label such as Al1 counts that element's sites, in the structure's order.", "The formation energy is relative to fcc Ce, antiferromagnetic δ-Mn (lower in r²SCAN than its usual form) and fcc Al.", "Our list of phases has no other structure of this formula, so none was compared.", "r²SCAN leaves the 4f electron of trivalent Ce at the Fermi level, which can make an insulator a metal. A partly filled 4f shell has several states in r²SCAN, and a calculation can end in one that is up to 0.1 eV per atom above the lowest.", "r²SCAN can give a metal moments that are too large, or that the real one lacks, and can choose the wrong order.", "The moment on Ce is the spin alone, without the orbital moment, which opposes the spin and is usually larger."], "structure": {"cell": {"a": 8.974, "c": 5.103}, "sites": [["Ce", "2a", 0, 0, 0], ["Mn", "8f", 0.25, 0.25, 0.25], ["Al", "8i", 0.3446, 0, 0], ["Al", "8j", 0.2768, 0.5, 0]], "relaxed_in": "r²SCAN", "before_relaxation": {"source": "a calculated one from the Materials Project", "space_group": "I4/mmm", "cell": {"a": 8.895, "c": 5.171}, "sites": [["Ce", "2a", 0, 0, 0], ["Mn", "8f", 0.25, 0.25, 0.25], ["Al", "8i", 0.3436, 0, 0], ["Al", "8j", 0.2732, 0.5, 0]]}}, "values": {"formation_energy_eV_per_atom": -0.349, "energy_above_hull_meV_per_atom": 1, "cohesive_energy_eV_per_atom": 3.86, "band_gap_eV": 0.0, "states_at_fermi_level_per_eV_per_atom": 0.47, "unenhanced_sommerfeld_coefficient_mJ_per_K2_per_mol_of_atoms": 1.12, "density_g_per_cm3": 4.65, "volume_Å3_per_atom": 15.8, "magnetic_order": "antiferromagnetic", "kind_of_order_is_decided_in_this_method": true, "net_moment_μB_per_formula_unit": 0.0, "dimensions_of_bonding": 3, "is_polar": false, "nearest_neighbours_Å": {"Mn–Mn": 2.55, "Mn–Al": 2.59, "Ce–Al": 3.09}, "neighbours": {"Ce": "12 Al (4 at 3.09 and 8 at 3.24 Å) and 8 Mn at 3.42 Å", "Mn": "2 Mn at 2.55 Å, 8 Al (4 at 2.59 and 4 at 2.72 Å) and 2 Ce at 3.42 Å [icosahedron]", "Al1": "4 Mn at 2.72 Å, 9 Al (5 at 2.77 to 2.85 and 4 at 3.22 Å) and 1 Ce at 3.09 Å", "Al2": "4 Mn at 2.59 Å, 6 Al (2 at 2.77, 2 at 2.83 and 2 at 2.85 Å) and 2 Ce at 3.24 Å [distorted icosahedron]"}, "lowest_mixture_of_other_formulas": [{"formula": "MnAl", "space_group": "P4/mmm", "share_of_atoms": 0.385, "formation_energy_eV_per_atom": -0.324, "structure_is_from": "the Materials Project"}, {"formula": "CeAl3", "space_group": "P6_3/mmc", "share_of_atoms": 0.308, "formation_energy_eV_per_atom": -0.45, "structure_is_from": "the Materials Project"}, {"formula": "Mn3Al5", "space_group": "I4/mmm", "share_of_atoms": 0.308, "formation_energy_eV_per_atom": -0.283, "structure_is_from": "Alexandria"}], "energy_above_that_mixture_meV_per_atom": 1}, "notes_on_the_results": {"notes": ["The relaxed crystal is itself among the listed phases, one from the Materials Project, and the Materials Project or the COD lists a sample in its space group."]}, "run_times": {"relaxation_and_ground_state": ["r²SCAN single point, 6 runs (13 atoms): from 15 s (160 k-points, light settings) to 51 s (160 k-points, spin-polarised, light settings) on 4 vCPUs (AMD EPYC), summing to 3.4 min.", "r²SCAN single point, 11 runs (spin-polarised): from 21 s (13 atoms, 160 k-points, light settings) to 91 s (26 atoms, 96 k-points, light settings) on 16 vCPUs (AMD EPYC), summing to 8.5 min.", "r²SCAN relaxation, 3 runs (spin-polarised): from 67 s (13 atoms, 180 k-points, 5 steps) to 3.1 min (26 atoms, 90 k-points, 5 steps) on 16 vCPUs (AMD EPYC), summing to 6.0 min.", "r²SCAN single point with band energies (26 atoms, 250 k-points, bands at 77 k-points, spin-polarised): 2.1 min on 16 vCPUs (AMD EPYC).", "Together these used 4.7 vCPU-hours."]}}